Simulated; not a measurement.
{"material": "β-Al₀.₅In₀.₂₅Ga₁.₂₅O₃/β-Al₀.₂₅Ga₁.₇₅O₃ on β-Al₀.₅In₀.₂₅Ga₁.₂₅O₃(−201)", "family": "junctions of β-Ga₂O₃'s alloys", "design": {"substrate": "beta-Al0.5In0.25Ga1.25O3", "face": "-201", "first": "beta-Al0.5In0.25Ga1.25O3", "second": "beta-Al0.25Ga1.75O3"}, "junction": "β-Al₀.₅In₀.₂₅Ga₁.₂₅O₃/β-Al₀.₂₅Ga₁.₇₅O₃ on β-Al₀.₅In₀.₂₅Ga₁.₂₅O₃(−201)", "structure": "β-gallia", "substrate": "β-Al₀.₅In₀.₂₅Ga₁.₂₅O₃", "face": "(−201)", "method": {"program": "dft", "version": "0.2.0 for most permittivities and relaxations of superlattices", "settings": "PAW at 520 eV. Each layer is relaxed in r²SCAN as a strained bulk crystal. Its band edges are those of a dielectric-dependent hybrid, which is PBE0 with its share of exact exchange set once to the inverse of the layer's electronic permittivity in r²SCAN. r²SCAN adds the shifts from a finer k-mesh and from spin–orbit coupling. The potentials at the atoms of an r²SCAN superlattice line up the two layers, whose middles are held while the interfaces relax, and the barriers are the mean of its two interfaces'."}, "check_against_measurements": {"summary": "The barrier for electrons was compared with 10 measured junctions of β-(Al,Ga)₂O₃ on β-Ga₂O₃ (Bhuiyan et al., 2020, 2021 and 2023; Wakabayashi et al., 2018), each a valence offset from photoemission plus measured gaps, with up to 52% Al, which was rounded to eighths. Its mean error was 0.07 eV in a value and 0.12 eV in a change between two junctions, but nine of the ten come from one laboratory and are uncertain by 0.15 to 0.2 eV, and four are on (100), which isn't offered here since its calculated value depends by up to 0.2 eV on where the alloy's cell is cut. The barrier for holes, on which the type of alignment rests, failed its check, and the face's effect, alloys with In or more Al, other substrates and the gaps are unchecked.", "properties": {"barrier for electrons": {"bar": "met", "least_change_taken_as_resolved": "0.2 eV"}}, "failed": {"barrier for holes": "an error in a change of 0.133 eV, against a bar of 0.06 and 0.125 for predicting no change"}}, "warnings": "An alloy is one small ordered cell, the interfaces are undoped, and the atoms don't vibrate. Whether a layer could be grown, or would relax its strain, separate or take another structure, is untested.", "definitions": "The barrier for electrons is the second layer's conduction edge less the first's, and that for holes is the first's valence edge less the second's. Of the four methods, the last is the result, and the only one that the check against measurements speaks of. The substrate only sets the lattice in the plane. Strain is positive under tension, against a lattice that in an alloy is interpolated linearly between calculated ones.", "barriers_from_the_first_layer_into_the_second_eV": {"r²SCAN": {"electrons": -0.13, "holes": 0.179}, "HSE06": {"electrons": -0.099, "holes": 0.182}, "dielectric-dependent hybrid": {"electrons": -0.123, "holes": 0.137}, "that hybrid with spin–orbit coupling": {"electrons": -0.123, "holes": 0.136}}, "calculated_alignment": "staggered (type II)", "layers": [{"material": "β-Al₀.₅In₀.₂₅Ga₁.₂₅O₃", "is_an_ordered_model_of_an_alloy": true, "strains_along_the_cell_vectors_in_the_plane_percent": [0.0, 0.0], "principal_strains_in_the_plane_percent": [-0.0, -0.0], "strain_along_the_growth_percent": -0.01, "mean_bonds_A": {"In–O": 2.135, "Al–O": 1.958, "Ga–O": 1.999, "Ga–O in tetrahedra": 1.847}, "electronic_permittivity_r2scan": 3.6, "share_of_exact_exchange": 0.278, "orbitals_of_the_edges_r2scan": {"valence": {"O 2p": 0.983, "Ga 3d": 0.009}, "conduction": {"O 2s": 0.294, "O 2p": 0.064, "In 5s": 0.136, "Al 3s": 0.077, "Ga 4s": 0.416, "Ga 4p": 0.008}}, "gap_eV": {"r²SCAN": 3.014, "HSE06": 4.116, "dielectric-dependent hybrid": 5.126, "that hybrid with spin–orbit coupling": 5.127}, "structure_before_relaxing_A": {"symbols": ["O", "O", "O", "O", "O", "O", "O", "O", "O", "O", "O", "O", "In", "Al", "Ga", "Al", "Ga", "Ga", "Ga", "Ga"], "cell": [[14.857613, 0.0, 0.0], [0.0, 3.054, 0.0], [3.433897, 0.0, 4.691582]], "positions": [[3.315523, 0.0, 1.018073], [10.744329, 1.527, 1.018073], [13.161564, 0.0, 1.032148], [5.732758, 1.527, 1.032148], [8.279359, 0.0, 1.243269], [15.708165, 1.527, 1.243269], [10.012151, 0.0, 3.448313], [2.583345, 1.527, 3.448313], [5.129946, 0.0, 3.659434], [12.558752, 1.527, 3.659434], [14.975987, 0.0, 3.673509], [7.547181, 1.527, 3.673509], [5.072192, 0.0, 0.028149], [12.500998, 1.527, 0.028149], [13.219318, 0.0, 4.663433], [5.790512, 1.527, 4.663433], [14.842478, 0.0, 1.806259], [7.413672, 1.527, 1.806259], [3.449032, 0.0, 2.885323], [10.877838, 1.527, 2.885323]]}, "structure_after_relaxing_A": {"symbols": ["O", "O", "O", "O", "O", "O", "O", "O", "O", "O", "O", "O", "In", "Al", "Ga", "Al", "Ga", "Ga", "Ga", "Ga"], "cell": [[14.857613, 0.0, 0.0], [0.0, 3.054, 0.0], [3.473208, 0.0, 4.69106]], "positions": [[3.131126, 0.0, 1.047343], [10.874902, 1.527, 0.965869], [13.163587, 0.0, 0.965325], [5.800075, 1.527, 1.178207], [8.384653, -0.0, 1.258287], [15.668472, 1.527, 1.222326], [10.211701, -0.0, 3.380832], [2.540069, 1.527, 3.489309], [5.026058, 0.0, 3.766872], [12.68661, 1.527, 3.665057], [15.06786, 0.0, 3.666198], [7.377194, 1.527, 3.649636], [5.048023, -0.0, -0.006166], [12.525536, 1.527, -0.015092], [13.348763, -0.0, 4.671065], [5.682063, 1.527, 4.692045], [14.818054, 0.0, 1.795612], [7.495318, 1.527, 1.793555], [3.390771, -0.0, 2.908948], [11.067375, 1.527, 2.815367]]}}, {"material": "β-Al₀.₂₅Ga₁.₇₅O₃", "is_an_ordered_model_of_an_alloy": true, "strains_along_the_cell_vectors_in_the_plane_percent": [1.3, 1.03], "principal_strains_in_the_plane_percent": [1.03, 1.3], "strain_along_the_growth_percent": -0.9, "mean_bonds_A": {"Al–O": 1.955, "Ga–O": 2.005, "Ga–O in tetrahedra": 1.85}, "electronic_permittivity_r2scan": 3.69, "share_of_exact_exchange": 0.271, "orbitals_of_the_edges_r2scan": {"valence": {"O 2p": 0.984, "Ga 3d": 0.011}, "conduction": {"O 2s": 0.311, "O 2p": 0.026, "Al 3s": 0.041, "Ga 4s": 0.611, "Ga 4p": 0.01}}, "gap_eV": {"r²SCAN": 3.063, "HSE06": 4.2, "dielectric-dependent hybrid": 5.14, "that hybrid with spin–orbit coupling": 5.14}, "structure_before_relaxing_A": {"symbols": ["O", "O", "O", "O", "O", "O", "O", "O", "O", "O", "O", "O", "Al", "Ga", "Ga", "Ga", "Ga", "Ga", "Ga", "Ga"], "cell": [[14.857613, 0.0, 0.0], [0.0, 3.054, 0.0], [3.388921, 0.0, 4.639094]], "positions": [[3.305763, 0.0, 1.006683], [10.734569, 1.527, 1.006683], [13.151669, 0.0, 1.020601], [5.722863, 1.527, 1.020601], [8.26744, 0.0, 1.22936], [15.696246, 1.527, 1.22936], [9.979094, 0.0, 3.409734], [2.550287, 1.527, 3.409734], [5.094864, 0.0, 3.618494], [12.523671, 1.527, 3.618494], [14.940771, 0.0, 3.632411], [7.511964, 1.527, 3.632411], [5.071922, 0.0, 0.027835], [12.500728, 1.527, 0.027835], [13.174612, 0.0, 4.61126], [5.745805, 1.527, 4.61126], [14.825162, 0.0, 1.786051], [7.396356, 1.527, 1.786051], [3.421371, 0.0, 2.853043], [10.850178, 1.527, 2.853043]]}, "structure_after_relaxing_A": {"symbols": ["O", "O", "O", "O", "O", "O", "O", "O", "O", "O", "O", "O", "Al", "Ga", "Ga", "Ga", "Ga", "Ga", "Ga", "Ga"], "cell": [[14.857613, 0.0, 0.0], [0.0, 3.054, 0.0], [3.451702, 0.0, 4.629088]], "positions": [[3.401211, 0.0, 0.989643], [10.744115, 1.527, 1.019661], [13.194651, 0.0, 1.004938], [5.734076, 1.527, 0.95076], [8.258499, -0.0, 1.220966], [15.742876, 1.527, 1.212109], [9.962544, -0.0, 3.448332], [2.610766, 1.527, 3.407314], [5.162408, 0.0, 3.610341], [12.523025, 1.527, 3.622675], [14.972596, -0.0, 3.625573], [7.590369, 1.527, 3.635842], [5.071643, 0.0, 0.012527], [12.500443, 1.527, 0.021545], [13.211077, -0.0, 4.618202], [5.844449, 1.527, 4.612175], [14.866714, 0.0, 1.761839], [7.382719, 1.527, 1.770526], [3.484148, 0.0, 2.857201], [10.834823, 1.527, 2.88871]]}}], "superlattice": {"thicknesses_A": {"β-Al₀.₂₅Ga₁.₇₅O₃": 13.9, "β-Al₀.₅In₀.₂₅Ga₁.₂₅O₃": 14.1}, "atoms_held": [1, 4, 7, 10, 13, 16, 19, 22, 25, 28, 31, 34, 37, 40, 43, 46, 49, 52, 55, 58, 61, 64, 67, 70, 73, 76, 79, 82, 85, 88, 91, 94, 97, 100, 103, 106, 109, 112, 115, 118], "structure_before_relaxing_A": {"symbols": ["O", "O", "O", "O", "O", "O", "O", "O", "O", "O", "O", "O", "O", "O", "O", "O", "O", "O", "O", "O", "O", "O", "O", "O", "O", "O", "O", "O", "O", "O", "O", "O", "O", "O", "O", "O", "Al", "Al", "Al", "Ga", "Ga", "Ga", "Ga", "Ga", "Ga", "Ga", "Ga", "Ga", "Ga", "Ga", "Ga", "Ga", "Ga", "Ga", "Ga", "Ga", "Ga", "Ga", "Ga", "Ga", "O", "O", "O", "O", "O", "O", "O", "O", "O", "O", "O", "O", "O", "O", "O", "O", "O", "O", "O", "O", "O", "O", "O", "O", "O", "O", "O", "O", "O", "O", "O", "O", "O", "O", "O", "O", "In", "In", "In", "Al", "Al", "Al", "Ga", "Ga", "Ga", "Al", "Al", "Al", "Ga", "Ga", "Ga", "Ga", "Ga", "Ga", "Ga", "Ga", "Ga", "Ga", "Ga", "Ga"], "cell": [[14.857613, 0.0, 0.0], [0.0, 3.054, 0.0], [5.917117, 0.0, 27.960444]], "positions": [[3.401211, 0.0, 0.989643], [6.852913, 0.0, 5.618731], [10.304615, 0.0, 10.247819], [10.744115, 1.527, 1.019661], [14.195817, 1.527, 5.648749], [2.789906, 1.527, 10.277837], [13.194651, 0.0, 1.004938], [1.78874, 0.0, 5.634026], [5.240442, 0.0, 10.263114], [5.734076, 1.527, 0.95076], [9.185778, 1.527, 5.579848], [12.63748, 1.527, 10.208936], [8.258499, 0.0, 1.220966], [11.710201, 0.0, 5.850054], [15.161903, 0.0, 10.479142], [0.885263, 1.527, 1.212109], [4.336965, 1.527, 5.841197], [7.788667, 1.527, 10.470285], [9.962544, 0.0, 3.448332], [13.414246, 0.0, 8.07742], [16.865948, 0.0, 12.706508], [2.610766, 1.527, 3.407314], [6.062468, 1.527, 8.036402], [9.51417, 1.527, 12.66549], [5.162408, 0.0, 3.610341], [8.61411, 0.0, 8.239429], [12.065812, 0.0, 12.868517], [12.523025, 1.527, 3.622675], [15.974727, 1.527, 8.251763], [4.568816, 1.527, 12.880851], [14.972596, 0.0, 3.625573], [3.566685, 0.0, 8.254661], [7.018387, 0.0, 12.883749], [7.590369, 1.527, 3.635842], [11.042071, 1.527, 8.26493], [14.493773, 1.527, 12.894018], [5.071643, 0.0, 0.012527], [8.523345, 0.0, 4.641615], [11.975047, 0.0, 9.270703], [12.500443, 1.527, 0.021545], [1.094532, 1.527, 4.650633], [4.546234, 1.527, 9.279721], [13.211077, 0.0, 4.618202], [16.662779, 0.0, 9.24729], [5.256868, 0.0, 13.876378], [5.844449, 1.527, 4.612175], [9.296151, 1.527, 9.241263], [12.747853, 1.527, 13.870351], [14.866714, 0.0, 1.761839], [3.460803, 0.0, 6.390927], [6.912505, 0.0, 11.020015], [7.382719, 1.527, 1.770526], [10.834421, 1.527, 6.399614], [14.286123, 1.527, 11.028702], [3.484148, 0.0, 2.857201], [6.93585, 0.0, 7.486289], [10.387552, 0.0, 12.115377], [10.834823, 1.527, 2.88871], [14.286525, 1.527, 7.517798], [2.880614, 1.527, 12.146886], [13.486232, 0.0, 14.934607], [16.95944, 0.0, 19.625667], [5.575035, 0.0, 24.316727], [6.372395, 1.527, 14.853133], [9.845603, 1.527, 19.544193], [13.318811, 1.527, 24.235253], [8.66108, 0.0, 14.852589], [12.134288, 0.0, 19.543649], [15.607496, 0.0, 24.234709], [16.155181, 1.527, 15.065471], [4.770776, 1.527, 19.756531], [8.243984, 1.527, 24.447591], [3.882146, 0.0, 15.145551], [7.355354, 0.0, 19.836611], [10.828562, 0.0, 24.527671], [11.165965, 1.527, 15.10959], [14.639173, 1.527, 19.80065], [18.112381, 1.527, 24.49171], [5.709194, 0.0, 17.268096], [9.182402, 0.0, 21.959156], [12.65561, 0.0, 26.650216], [12.895175, 1.527, 17.376573], [16.368383, 1.527, 22.067633], [19.841591, 1.527, 26.758693], [15.381164, 0.0, 17.654136], [18.854372, 0.0, 22.345196], [7.469967, 0.0, 27.036256], [8.184103, 1.527, 17.552321], [11.657311, 1.527, 22.243381], [15.130519, 1.527, 26.934441], [10.565353, 0.0, 17.553462], [14.038561, 0.0, 22.244522], [17.511769, 0.0, 26.935582], [17.7323, 1.527, 17.5369], [6.347895, 1.527, 22.22796], [9.821103, 1.527, 26.91902], [15.403129, 0.0, 13.881098], [4.018724, 0.0, 18.572158], [7.491932, 0.0, 23.263218], [8.023029, 1.527, 13.872172], [11.496237, 1.527, 18.563232], [14.969445, 1.527, 23.254292], [8.846256, 0.0, 18.558329], [12.319464, 0.0, 23.249389], [15.792672, 0.0, 27.940449], [16.037169, 1.527, 18.579309], [19.510377, 1.527, 23.270369], [2.208855, 1.527, 0.000985], [10.315547, 0.0, 15.682876], [13.788755, 0.0, 20.373936], [17.261963, 0.0, 25.064996], [17.850424, 1.527, 15.680819], [6.466019, 1.527, 20.371879], [9.939227, 1.527, 25.062939], [13.745877, 0.0, 16.796212], [17.219085, 0.0, 21.487272], [5.83468, 0.0, 26.178332], [6.564868, 1.527, 16.702631], [10.038076, 1.527, 21.393691], [13.511284, 1.527, 26.084751]]}, "structure_after_relaxing_A": {"symbols": ["O", "O", "O", "O", "O", "O", "O", "O", "O", "O", "O", "O", "O", "O", "O", "O", "O", "O", "O", "O", "O", "O", "O", "O", "O", "O", "O", "O", "O", "O", "O", "O", "O", "O", "O", "O", "Al", "Al", "Al", "Ga", "Ga", "Ga", "Ga", "Ga", "Ga", "Ga", "Ga", "Ga", "Ga", "Ga", "Ga", "Ga", "Ga", "Ga", "Ga", "Ga", "Ga", "Ga", "Ga", "Ga", "O", "O", "O", "O", "O", "O", "O", "O", "O", "O", "O", "O", "O", "O", "O", "O", "O", "O", "O", "O", "O", "O", "O", "O", "O", "O", "O", "O", "O", "O", "O", "O", "O", "O", "O", "O", "In", "In", "In", "Al", "Al", "Al", "Ga", "Ga", "Ga", "Al", "Al", "Al", "Ga", "Ga", "Ga", "Ga", "Ga", "Ga", "Ga", "Ga", "Ga", "Ga", "Ga", "Ga"], "cell": [[14.857613, 0.0, 0.0], [0.0, 3.054, 0.0], [5.917117, 0.0, 27.960444]], "positions": [[3.347491, -0.0, 0.945105], [6.852913, 0.0, 5.618731], [10.285817, -0.0, 10.253099], [10.734272, 1.527, 1.008907], [14.195817, 1.527, 5.648749], [2.81242, 1.527, 10.231338], [13.199693, -0.0, 0.996106], [1.78874, 0.0, 5.634026], [5.228516, 0.0, 10.281755], [5.718786, 1.527, 0.938652], [9.185778, 1.527, 5.579848], [12.611209, 1.527, 10.182954], [8.245117, -0.0, 1.201417], [11.710201, 0.0, 5.850054], [15.175676, 0.0, 10.50373], [0.933919, 1.527, 1.181521], [4.336965, 1.527, 5.841197], [7.77385, 1.527, 10.452802], [9.955258, -0.0, 3.441873], [13.414246, 0.0, 8.07742], [17.117788, 0.0, 12.627393], [2.613558, 1.527, 3.405107], [6.062468, 1.527, 8.036402], [9.438997, 1.527, 12.679576], [5.145581, -0.0, 3.594776], [8.61411, 0.0, 8.239429], [11.949388, -0.0, 12.914501], [12.510264, 1.527, 3.624875], [15.974727, 1.527, 8.251763], [4.726339, 1.527, 12.889248], [14.973391, -0.0, 3.605428], [3.566685, 0.0, 8.254661], [7.119227, 0.0, 12.887792], [7.582023, 1.527, 3.62769], [11.042071, 1.527, 8.26493], [14.296111, 1.527, 12.827244], [5.043705, -0.0, 0.007252], [8.523345, 0.0, 4.641615], [11.954266, -0.0, 9.25267], [12.492348, 1.527, 0.003954], [1.094532, 1.527, 4.650633], [4.553127, 1.527, 9.249761], [13.21208, -0.0, 4.598627], [16.662779, 0.0, 9.24729], [5.379431, 0.0, 13.892622], [5.832056, 1.527, 4.592008], [9.296151, 1.527, 9.241263], [12.592972, 1.527, 13.932045], [14.895663, -0.0, 1.720718], [3.460803, 0.0, 6.390927], [6.913202, 0.0, 11.031669], [7.373213, 1.527, 1.757455], [10.834421, 1.527, 6.399614], [14.251541, 1.527, 10.971929], [3.465004, -0.0, 2.816482], [6.93585, 0.0, 7.486289], [10.308517, -0.0, 12.124237], [10.827501, 1.527, 2.875774], [14.286525, 1.527, 7.517798], [3.094732, 1.527, 12.063177], [13.533041, 0.0, 14.983117], [16.95944, 0.0, 19.625667], [5.592057, 0.0, 24.313254], [6.381731, 1.527, 14.866583], [9.845603, 1.527, 19.544193], [13.294777, 1.527, 24.285998], [8.658226, 0.0, 14.858558], [12.134288, 0.0, 19.543649], [15.615006, -0.0, 24.217283], [16.158397, 1.527, 15.072516], [4.770776, 1.527, 19.756531], [8.2699, 1.527, 24.478691], [3.892192, 0.0, 15.169767], [7.355354, 0.0, 19.836611], [10.81607, -0.0, 24.497253], [11.115818, 1.527, 15.149569], [14.639173, 1.527, 19.80065], [18.123176, 1.527, 24.505827], [5.720072, 0.0, 17.280743], [9.182402, 0.0, 21.959156], [12.406093, -0.0, 26.739129], [12.895427, 1.527, 17.384089], [16.368383, 1.527, 22.067633], [19.914336, 1.527, 26.744947], [15.398636, 0.0, 17.668609], [18.854372, 0.0, 22.345196], [7.582584, 0.0, 27.000434], [8.201444, 1.527, 17.547167], [11.657311, 1.527, 22.243381], [14.974752, 1.527, 26.931544], [10.567994, 0.0, 17.575328], [14.038561, 0.0, 22.244522], [17.408661, -0.0, 26.931936], [17.734973, 1.527, 17.543876], [6.347895, 1.527, 22.22796], [10.007156, 1.527, 26.978734], [15.415818, 0.0, 13.877744], [4.018724, 0.0, 18.572158], [7.511632, 0.0, 23.281132], [8.032755, 1.527, 13.8875], [11.496237, 1.527, 18.563232], [14.966499, 1.527, 23.280051], [8.846997, 0.0, 18.578931], [12.319464, 0.0, 23.249389], [15.670733, -0.0, 27.930551], [16.049847, 1.527, 18.597123], [19.510377, 1.527, 23.270369], [2.360131, 1.527, -0.057204], [10.282316, 0.0, 15.728834], [13.788755, 0.0, 20.373936], [17.256314, -0.0, 25.053856], [17.850158, 1.527, 15.689936], [6.466019, 1.527, 20.371879], [9.976434, 1.527, 25.109979], [13.764171, 0.0, 16.840137], [17.219085, 0.0, 21.487272], [5.91192, 0.0, 26.169632], [6.572222, 1.527, 16.717741], [10.038076, 1.527, 21.393691], [13.302102, 1.527, 26.168932]]}}, "run_times": ["r²SCAN relaxation of a strained layer in the DFT code (20 atoms): 45 s on 16 vCPUs (AMD EPYC).", "r²SCAN bands and permittivity of a strained layer in the DFT code (20 atoms): 155 s on 16 vCPUs (AMD EPYC).", "r²SCAN, HSE06, dielectric-dependent hybrid and spin–orbit levels of a strained layer in the DFT code (20 atoms): 79 s on 16 vCPUs (AMD EPYC).", "r²SCAN relaxation of a strained layer in the DFT code (20 atoms): 37 s on 16 vCPUs (AMD EPYC).", "r²SCAN bands and permittivity of a strained layer in the DFT code (20 atoms): 190 s on 16 vCPUs (Intel Xeon).", "r²SCAN, HSE06, dielectric-dependent hybrid and spin–orbit levels of a strained layer in the DFT code (20 atoms): 101 s on 16 vCPUs (AMD EPYC).", "r²SCAN relaxation of the superlattice (120 atoms): 107 s on 16 vCPUs (Intel Xeon)."]}